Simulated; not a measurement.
{"material": "amorphous SiO₂/largely crystalline HfO₂ with an oxide layer of Te", "family": "dipole layers between amorphous silica and largely crystalline hafnia", "design": {"dopant": "Te", "codopant": null, "share": 50}, "added_cations_1e14_per_cm2": {"Te": 7.26}, "method": "Learned potentials made this structure. NEP89 quenched the two films, and PET-MAD relaxed them, and then, with every mass set to 25 u, melted the middle of the stack at 5000 K, held it at 3200 K for 4.5 ps, cooled it to 1400 K in 9 ps and then to 100 K, and relaxed it. r²SCAN at 500 eV (PAW, Γ point, dipole correction) then relaxed it for up to 12 steps, towards 0.12 eV/Å. Atoms tagged 0 stayed where the potentials put them, and those tagged 2 moved as one body. The undoped stacks' and crystalline oxides' values were calculated beforehand in the DFT code, with the same PAW files. A threshold shift is the vacuum step of a blank, which is the same stack with a layer of HfO₂, less this stack's.", "check_against_measurements": "This method missed its check: for six elements, differences between mean shifts were 0.32 V off, where 0.25 was allowed and predicting no change gives 0.44. That supports a large change's direction, and not its size. The other quantities are unchecked. No measured shift was compared for Te.", "limits": "There is no silicon channel, gate metal or fixed charge, and the layer was put at the interface by hand. The potentials have no explicit long-range electrostatics. PET-MAD's energies favour large dipoles more than r²SCAN's do, so it probably exaggerates differences between layers. The slab's free faces can set its gap. The melt's height is fixed by an assumed volume for each oxide, which the added thickness mostly repeats.", "note": "This is one small glass. Its step scatters from glass to glass by 0.6 to 1.2 V, depending on the layer, so only the mean of many is a prediction. A state's shares are as the DFT code divides it among the atoms, and another division would give other shares.", "zero_of_the_shifts": "The blank only adds HfO₂ to HfO₂, which should shift nothing, yet its vacuum step lies 0.26 ± 0.05 V from that of the stack with no layer, for an unknown cause. So the zero of these shifts is unsure by about that much, and those from the blank were mostly more negative than the measured ones.", "threshold_shift_of_all_cells_V": {"mean": -0.907, "standard_error": 0.072, "cells": 128, "mean_from_the_stack_with_no_layer": -0.642}, "r2SCAN": {"vacuum_step_hafnia_less_silica_eV": -1.207, "slab_gap_eV": 3.539, "highest_filled_state_shares": {"Si": 0.0, "O": 0.8, "Hf": 0.03, "Te": 0.16}, "lowest_empty_state_shares": {"Si": 0.02, "O": 0.39, "Hf": 0.04, "Te": 0.55}, "threshold_shift_V": -0.333, "largest_force_left_eV_per_angstrom": 0.074, "dopants": {"Te": {"effective_coordination_number": 3.14, "oxygen_bond_angstrom": 1.901, "share_of_its_oxygens_on_Si": 0.28, "share_of_its_oxygens_on_Hf": 0.6}}, "Si_O_Si_bridges": 42, "oxygens_on_one_Si": 12, "O_O_bonds": 0}, "structure_from_the_learned_potentials": {"cell_angstrom": [10.5, 10.5, 31.0], "elements": "Si O Si O O O O Si Si Si O Si Si O O O O O Si O O O Si Si O O Si O O Si Si O Si O O O O O Si O O Si O O O O O Si Si O O O O Si Si O O O O O O Si Si O O O O Si O Si O O O Hf Hf O Hf Hf O Hf Hf O O O O O O O O O Hf Hf Hf O O O O O O O Hf Hf Hf Hf O O O O Hf O O O Hf O O Hf O O O O O Hf O O O O O Hf O O O O Hf O Hf Hf Hf Hf O O O O O Hf Te O O Te Te O Te O Te O O Te O O O O O Te O O O O O Te", "tags": "111110010000110110011101010101100001001110000101001011000001110010111011222111211211211111222111121211121212111112122212112122121112111112111221111111111111111111111111", "positions_angstrom": [[7.597, 5.11, 9.741], [9.499, 9.814, 12.72], [1.31, 5.718, 12.114], [3.037, 2.086, 12.198], [7.115, 0.894, 9.822], [4.228, 0.771, 6.33], [3.615, 0.023, 8.685], [10.454, 4.977, 9.719], [8.544, 1.323, 6.446], [1.654, 8.799, 6.95], [7.317, 7.693, 6.427], [6.32, 3.353, 6.482], [7.363, 6.638, 12.409], [6.748, 3.774, 10.08], [10.498, 6.438, 8.871], [6.402, 5.631, 13.316], [9.007, 4.418, 9.278], [3.289, 8.769, 6.781], [4.272, 9.977, 7.3], [7.869, 5.868, 11.112], [0.408, 1.624, 12.241], [8.634, 6.947, 13.347], [1.027, 1.058, 6.162], [6.302, 2.3, 9.519], [3.034, 5.487, 8.347], [4.842, 2.094, 10.222], [7.544, 6.204, 7.07], [0.783, 7.066, 12.872], [8.376, 9.32, 8.31], [4.522, 2.545, 11.732], [8.672, 1.962, 14.384], [3.107, 3.1, 7.456], [0.102, 6.146, 7.292], [7.594, 2.522, 5.898], [7.888, 10.376, 6.03], [8.455, 1.683, 12.762], [9.104, 5.886, 6.763], [1.35, 9.315, 8.492], [1.878, 1.021, 11.961], [9.544, 0.295, 10.437], [0.025, 5.123, 11.322], [2.081, 4.222, 7.992], [1.308, 1.248, 7.767], [0.946, 4.78, 6.984], [2.177, 1.953, 5.383], [4.628, 3.919, 14.615], [8.712, 1.345, 8.091], [9.186, 9.698, 14.301], [7.343, 9.203, 7.03], [6.665, 4.953, 6.49], [5.604, 2.062, 12.772], [1.139, 9.95, 5.903], [3.932, 8.344, 12.375], [3.384, 6.359, 9.727], [8.544, 0.18, 9.214], [5.803, 9.532, 7.422], [6.145, 2.661, 7.961], [0.892, 7.412, 6.642], [7.179, 6.339, 8.649], [7.242, 2.108, 15.104], [1.157, 3.927, 9.313], [9.551, 0.762, 11.998], [2.012, 0.276, 8.878], [4.918, 3.121, 5.645], [2.413, 5.934, 10.969], [10.025, 1.533, 5.801], [1.844, 0.614, 10.414], [10.106, 7.057, 14.002], [4.924, 6.374, 10.434], [3.613, 2.255, 6.156], [3.349, 7.957, 9.556], [7.589, 9.481, 14.554], [2.064, 9.632, 23.768], [9.07, 7.96, 24.898], [0.331, 5.524, 23.29], [0.303, 6.716, 21.311], [9.102, 2.576, 22.671], [0.924, 3.955, 14.933], [9.079, 4.534, 23.795], [3.91, 4.29, 19.858], [5.616, 7.462, 21.003], [7.32, 6.716, 25.026], [2.068, 2.576, 15.661], [7.23, 1.096, 22.462], [5.568, 1.568, 24.472], [7.112, 8.746, 21.355], [8.561, 7.623, 19.081], [4.006, 8.715, 21.351], [3.544, 5.51, 18.183], [4.001, 1.08, 22.453], [3.811, 0.233, 24.305], [7.312, 0.232, 24.317], [5.567, 7.969, 24.892], [3.929, 6.098, 21.226], [3.786, 3.635, 22.214], [5.199, 7.712, 19.024], [1.718, 9.604, 20.873], [3.822, 9.155, 25.608], [9.469, 0.636, 14.984], [9.07, 1.564, 24.488], [0.342, 0.544, 20.271], [2.627, 1.411, 17.201], [3.592, 0.098, 20.671], [3.831, 5.527, 23.288], [5.837, 4.934, 19.096], [2.069, 1.568, 24.47], [7.325, 6.187, 21.327], [2.059, 7.062, 23.091], [5.72, 0.491, 18.098], [1.974, 4.529, 20.347], [9.077, 1.684, 20.67], [5.467, 2.916, 20.591], [2.001, 2.618, 22.632], [5.581, 4.541, 23.785], [9.446, 9.56, 20.957], [0.31, 0.23, 24.315], [5.561, 7.061, 23.086], [3.82, 6.714, 25.029], [0.068, 9.782, 18.638], [0.316, 9.15, 25.617], [5.645, 0.256, 20.15], [7.656, 0.071, 20.682], [7.31, 9.153, 25.617], [0.818, 1.747, 18.517], [2.08, 4.538, 23.787], [0.321, 6.71, 25.035], [7.361, 3.602, 22.279], [7.335, 5.525, 23.288], [0.282, 3.64, 22.239], [3.061, 3.072, 18.46], [2.341, 7.7, 19.086], [5.569, 9.633, 23.756], [5.327, 1.992, 14.752], [2.122, 1.644, 20.796], [1.068, 3.698, 18.846], [8.938, 7.598, 21.058], [5.573, 2.678, 22.731], [2.066, 7.964, 24.897], [3.654, 0.203, 18.622], [9.789, 4.775, 18.958], [0.297, 1.102, 22.496], [9.073, 7.057, 23.09], [9.064, 9.628, 23.771], [2.139, 7.654, 21.065], [7.024, 3.584, 19.605], [10.476, 7.253, 17.428], [10.113, 8.479, 14.816], [3.083, 9.503, 14.358], [3.73, 7.321, 17.916], [5.828, 9.488, 16.727], [4.513, 5.265, 13.318], [2.352, 10.31, 15.92], [4.951, 8.358, 10.829], [4.624, 1.558, 16.632], [7.538, 7.244, 16.355], [9.147, 8.922, 17.802], [10.401, 5.843, 15.002], [7.71, 10.25, 18.652], [1.849, 4.712, 13.278], [1.981, 10.294, 13.019], [6.595, 7.983, 12.026], [9.592, 5.623, 17.21], [9.662, 3.193, 14.635], [0.773, 4.571, 16.938], [6.692, 2.288, 18.269], [4.563, 0.128, 14.231], [4.448, 4.188, 11.778], [6.384, 8.279, 15.404]]}, "structure_after_r2SCAN": {"cell_angstrom": [10.5, 10.5, 31.0], "elements": "Si O Si O O O O Si Si Si O Si Si O O O O O Si O O O Si Si O O Si O O Si Si O Si O O O O O Si O O Si O O O O O Si Si O O O O Si Si O O O O O O Si Si O O O O Si O Si O O O Hf Hf O Hf Hf O Hf Hf O O O O O O O O O Hf Hf Hf O O O O O O O Hf Hf Hf Hf O O O O Hf O O O Hf O O Hf O O O O O Hf O O O O O Hf O O O O Hf O Hf Hf Hf Hf O O O O O Hf Te O O Te Te O Te O Te O O Te O O O O O Te O O O O O Te", "tags": "111110010000110110011101010101100001001110000101001011000001110010111011222111211211211111222111121211121212111112122212112122121112111112111221111111111111111111111111", "positions_angstrom": [[7.598, 5.115, 9.744], [9.488, 9.748, 12.722], [1.324, 5.659, 12.127], [3.038, 2.001, 12.213], [7.118, 0.9, 9.819], [4.228, 0.771, 6.33], [3.615, 0.023, 8.685], [10.452, 4.976, 9.723], [8.544, 1.323, 6.446], [1.654, 8.799, 6.95], [7.317, 7.693, 6.427], [6.32, 3.353, 6.482], [7.378, 6.469, 12.499], [6.746, 3.78, 10.09], [10.498, 6.438, 8.871], [6.523, 5.306, 13.325], [9.004, 4.418, 9.282], [3.289, 8.769, 6.781], [4.272, 9.977, 7.3], [7.873, 5.907, 11.096], [0.403, 1.561, 12.261], [8.666, 6.799, 13.402], [1.027, 1.058, 6.162], [6.3, 2.305, 9.523], [3.034, 5.487, 8.347], [4.847, 2.087, 10.231], [7.544, 6.204, 7.07], [0.808, 7.005, 12.899], [8.376, 9.32, 8.31], [4.518, 2.468, 11.758], [8.684, 1.878, 14.413], [3.107, 3.1, 7.456], [0.102, 6.146, 7.292], [7.594, 2.522, 5.898], [7.888, 10.376, 6.03], [8.454, 1.622, 12.792], [9.104, 5.886, 6.763], [1.35, 9.315, 8.492], [1.869, 0.951, 11.977], [9.529, 0.27, 10.448], [0.025, 5.095, 11.329], [2.081, 4.222, 7.992], [1.308, 1.248, 7.767], [0.946, 4.78, 6.984], [2.177, 1.953, 5.383], [4.655, 3.778, 14.68], [8.712, 1.345, 8.091], [9.19, 9.619, 14.306], [7.343, 9.203, 7.03], [6.665, 4.953, 6.49], [5.591, 1.949, 12.794], [1.139, 9.95, 5.903], [3.83, 8.291, 12.374], [3.395, 6.331, 9.743], [8.544, 0.18, 9.214], [5.803, 9.532, 7.422], [6.145, 2.661, 7.961], [0.892, 7.412, 6.642], [7.179, 6.339, 8.649], [7.253, 1.98, 15.142], [1.155, 3.926, 9.308], [9.544, 0.705, 12.016], [2.012, 0.276, 8.878], [4.918, 3.121, 5.645], [2.408, 5.9, 10.968], [10.025, 1.533, 5.801], [1.836, 0.572, 10.423], [10.142, 6.974, 14.036], [4.922, 6.292, 10.48], [3.613, 2.255, 6.156], [3.413, 7.934, 9.583], [7.597, 9.396, 14.556], [2.077, 9.551, 23.818], [9.083, 7.88, 24.948], [0.344, 5.443, 23.34], [0.32, 6.672, 21.358], [9.12, 2.496, 22.724], [0.931, 3.878, 14.953], [9.092, 4.454, 23.846], [3.92, 4.268, 19.799], [5.637, 7.379, 21.051], [7.333, 6.635, 25.076], [2.068, 2.497, 15.676], [7.247, 1.022, 22.517], [5.581, 1.488, 24.522], [7.12, 8.676, 21.432], [8.516, 7.572, 19.152], [4.03, 8.652, 21.398], [3.66, 5.49, 18.109], [3.992, 1.006, 22.505], [3.824, 0.152, 24.355], [7.325, 0.152, 24.367], [5.58, 7.888, 24.942], [3.958, 6.025, 21.262], [3.789, 3.554, 22.302], [5.194, 7.707, 19.078], [1.746, 9.525, 20.891], [3.835, 9.074, 25.658], [9.488, 0.552, 14.993], [9.083, 1.484, 24.538], [0.352, 0.446, 20.309], [2.625, 1.325, 17.209], [3.61, 0.038, 20.714], [3.843, 5.446, 23.338], [5.894, 4.923, 19.169], [2.082, 1.488, 24.52], [7.344, 6.111, 21.385], [2.072, 6.981, 23.142], [5.734, 0.446, 18.149], [2.008, 4.531, 20.314], [9.1, 1.606, 20.716], [5.461, 2.895, 20.632], [2.021, 2.531, 22.692], [5.594, 4.46, 23.835], [9.458, 9.483, 21.025], [0.322, 0.15, 24.365], [5.574, 6.98, 23.136], [3.833, 6.633, 25.079], [0.021, 9.686, 18.687], [0.329, 9.07, 25.667], [5.657, 0.217, 20.206], [7.661, -0.006, 20.752], [7.322, 9.073, 25.667], [0.852, 1.63, 18.54], [2.092, 4.458, 23.837], [0.334, 6.629, 25.085], [7.374, 3.52, 22.339], [7.348, 5.444, 23.338], [0.301, 3.567, 22.27], [3.047, 3.038, 18.448], [2.368, 7.57, 19.134], [5.582, 9.553, 23.806], [5.348, 1.839, 14.776], [2.124, 1.598, 20.828], [1.052, 3.594, 18.903], [8.954, 7.528, 21.119], [5.576, 2.607, 22.788], [2.079, 7.883, 24.947], [3.669, 0.14, 18.66], [9.772, 4.67, 18.988], [0.314, 1.016, 22.548], [9.086, 6.977, 23.14], [9.077, 9.547, 23.821], [2.175, 7.576, 21.112], [7.027, 3.533, 19.658], [10.444, 7.158, 17.518], [10.119, 8.406, 14.826], [3.062, 9.395, 14.358], [3.757, 7.316, 17.944], [5.912, 9.472, 16.754], [4.625, 5.127, 13.408], [2.382, 10.223, 15.927], [4.962, 8.246, 10.926], [4.627, 1.47, 16.654], [7.513, 7.17, 16.341], [9.104, 8.837, 17.86], [10.477, 5.788, 15.062], [7.719, 10.201, 18.718], [1.848, 4.641, 13.289], [1.972, 10.249, 13.063], [6.441, 7.751, 12.313], [9.606, 5.526, 17.254], [9.66, 3.123, 14.674], [0.766, 4.464, 16.985], [6.65, 2.272, 18.312], [4.578, -0.03, 14.258], [4.432, 4.106, 11.861], [6.374, 8.237, 15.424]]}, "run_times": ["melt and quench of 2 cells with the learned potential PET-MAD, 64 runs (168 atoms): 2,813 to 6,024 s each on 4 vCPUs (AMD EPYC, Intel Xeon).", "r²SCAN relaxation, 128 runs (168 atoms): 122 to 810 s each on 16 vCPUs (AMD EPYC, Intel Xeon).", "HSE06 single point, 4 runs (168 atoms): 427 to 714 s each on 16 vCPUs (AMD EPYC, Intel Xeon)."]}